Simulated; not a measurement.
{"formula": "BeGeN2", "space_group": "Pna2_1", "property": "dielectric response", "method": {"name": "r²SCAN perturbation theory, at 0 K", "program": "dft", "known_error": "In our tests against measurements, in r²SCAN, electronic permittivities of main-group and closed-shell compounds were typically 4% too high (65 crystals), and static ones under 20 were 4% off (85, mostly measured at room temperature)."}, "notes": ["The indices and the reflectance, at normal incidence, hold well below the gap and above the vibrations, and the polarisability is by Clausius and Mossotti's relation. A single permittivity is a mean over directions, and the single index and the reflectance follow from the mean electronic permittivity. The principal indices are listed lowest first, and the birefringence is their spread.", "Tensors have x along a and y in the plane of a and b, and a Born tensor is that of the atom at its site's listed position, with a row for each direction of the field. An element's sites are numbered in the structure's order.", "The listed frequencies are harmonic, at Γ and transverse, with each degenerate set given once. Stability away from Γ wasn't calculated.", "The static permittivity is for a cell that keeps its shape, so it leaves out any part from a piezoelectric strain.", "The remaining notes are on the crystal's structure and ground state.", "The gap in r²SCAN is typically 20 to 30% too narrow, by our tests."], "structure": {"cell": {"a": 5.144, "b": 5.906, "c": 4.837}, "sites": [["Be", "4a", 0.0803, 0.1251, 0], ["Ge", "4a", 0.09, 0.6245, -0.0002], ["N", "4a", 0.0739, 0.1171, 0.366], ["N", "4a", 0.0892, 0.6326, 0.3856]], "relaxed_in": "r²SCAN", "starting_structure": "a calculated one from the Materials Project"}, "values": {"static_permittivity": 9.15, "electronic_permittivity": 4.93, "ionic_permittivity": 4.22, "refractive_index": 2.22, "principal_refractive_indices": [2.196, 2.214, 2.247], "birefringence": 0.051, "reflectance_below_the_gap": 0.143, "electronic_polarisability_Å3_per_formula_unit": 4.97, "static_permittivity_tensor": [[9.03, 0, 0], [0, 8.64, 0], [0, 0, 9.78]], "electronic_permittivity_tensor": [[4.9, 0, 0], [0, 4.82, 0], [0, 0, 5.05]], "born_charges_e": [{"site": "Be", "mean": 1.75, "tensor": [[1.69, 0.2, 0.08], [-0.1, 1.78, 0.19], [-0.11, -0.17, 1.78]]}, {"site": "Ge", "mean": 3.13, "tensor": [[3.15, -0.34, -0.05], [0.16, 2.96, -0.31], [0.17, 0.27, 3.28]]}, {"site": "N1", "mean": -2.44, "tensor": [[-2.54, 0.06, 0], [0.19, -2.37, -0.01], [0.05, 0.01, -2.42]]}, {"site": "N2", "mean": -2.44, "tensor": [[-2.3, 0.08, 0.06], [-0.11, -2.37, 0.13], [0.06, 0.12, -2.64]]}], "infrared_active_frequencies_cm-1": [183, 202, 268, 275, 282, 301, 413, 429, 444, 484, 488, 577, 602, 612, 629, 631, 640, 641, 645, 661, 663, 666, 677, 680, 713, 728, 740, 744, 754, 758, 788, 810, 821], "permittivity_that_each_adds": [0.0, 0.0, 0.01, 0.0, 0.02, 0.01, 0.02, 0.29, 0.38, 0.0, 0.27, 0.02, 0.01, 0.0, 0.18, 0.02, 0.0, 0.23, 0.05, 0.0, 0.02, 0.01, 0.85, 0.17, 0.68, 0.04, 0.05, 0.43, 0.21, 0.19, 0.01, 0.05, 0.02], "other_optical_frequencies_cm-1": [203, 205, 327, 439, 493, 616, 643, 655, 674, 703, 770, 823], "highest_polar_longitudinal_frequency_cm-1": 933}, "ground_state": {"method": "r²SCAN", "program": "dft", "energy_above_hull_meV_per_atom": 0, "magnetic_order": "none"}, "notes_on_the_results": {"notes": ["Of the 4.22 that the ions add to the mean permittivity, 0.85 comes from the vibration at 677 cm⁻¹ (kinetic energy 56% Be and 43% N), 0.68 from that at 713 cm⁻¹ (51% N and 47% Be) and 0.43 from that at 744 cm⁻¹ (71% N and 23% Be). The lowest vibration that adds 0.1 or more is at 429 cm⁻¹ (43% N, 30% Be and 27% Ge), and adds 0.29. The polar vibrations' mean frequency, weighted by what each adds and taken over inverse squares, is 608 cm⁻¹. That leaves out those under 429 cm⁻¹, which together add only 0.06.", "The lowest optical vibration's kinetic energy is 87% Ge and 13% N, and the highest one's 77% N and 20% Be."]}, "run_times": {"this_property": ["r²SCAN DFPT Γ-point phonons, permittivity and Born charges with their ground state (16 atoms, 72 k-points, 288-point k-mesh for the field's response in a reduced basis): 5.0 min on 16 vCPUs (AMD EPYC)."]}}